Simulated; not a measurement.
{"formula": "BaCa2Au9", "space_group": "R-3m", "property": "Bader charges", "method": {"name": "r²SCAN, with Bader's analysis of the density", "program": "our DFT code", "known_error": "In our tests on over 100 crystals, our DFT code's and VASP's mean charges of an element differed by 0.01 e in the median, and by about 0.3 e at most, in perchlorates, where our DFT code's match a calculation with all the electrons."}, "notes": ["Sites are numbered by element in the order of the structure's list, and are given only where an element's atoms differ by 0.05 e or more.", "A Bader charge is not an oxidation state: in a salt it's usually smaller, and in an alloy it also counts how the atoms share the space.", "Our own script averages the atoms' charges, and gives any maximum of the density on a bond between two like atoms of a non-metal or metalloid to those atoms.", "Electrons between the atoms, as in an electride, count as an atom's unless the density has a maximum there.", "The values leave out spin–orbit coupling."], "values": {"mean_charges_e": {"Ba": 1.37, "Ca": 1.45, "Au": -0.48}, "charges_of_unlike_sites_e": {"Au1": -0.59, "Au2": -0.35, "Au3": -0.5}, "mean_basin_volumes_Å3": {"Ba": 24.6, "Ca": 14.3, "Au": 23.0}}, "structure": {"cell": {"a": 5.707, "c": 27.666}, "sites": [["Ba", "3a", 0, 0, 0], ["Ca", "6c", 0, 0, 0.1443], ["Au", "3b", 0, 0, 0.5], ["Au", "6c", 0, 0, 0.3329], ["Au", "18h", 0.1646, 0.8354, 0.2471]], "relaxed_in": "r²SCAN", "starting_structure": "a calculated one from the Alexandria database"}, "ground_state": {"method": "r²SCAN", "program": "our DFT code", "energy_above_hull_meV_per_atom": 39, "magnetic_order": "none"}, "run_times": {"this_property": ["Our DFT code, r²SCAN single point with Bader charges (12 atoms, 392 k-points): 63 s on 4 vCPUs (Intel Xeon)."]}}